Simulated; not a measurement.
{"formula": "Cs2KAcBr6", "space_group": "P2_1/c", "property": "orbital make-up of the electronic states", "method": {"name": "r²SCAN+rVV10, with Löwdin's projections of the states", "program": "our DFT code", "known_error": "In our tests on 61 crystals, our DFT code and VASP agreed within 0.05 eV on a centre and 1 point on a share nine times in ten, but another choice of orbitals often changes a share by 10 to 60% of itself, and typically moves a centre by 0.1 eV, or by 0.3 for an early metal's d and 0.7 for a metal's p."}, "notes": ["Our DFT code projects the states on free atoms' orbitals, made orthogonal by Löwdin's method, and our own script averages over energy, so counts and shares are approximate.", "A shell's centre is the mean energy of the middle 80% of its filled states, over all its element's atoms, and its marks are the means around their 10% and 90% points. Its count includes its share of the bonds, so a formally empty shell has one too.", "Energies are from the valence-band top, and states are counted down to −12 eV, or −17 for Cs 5p, K 3p, Ac 6d and Br 4p. A shell may have gaps between its marks, so its centre is a mean and needn't be a level. Weight in a distant band can pull a mark far out, and the centre too.", "The shares of the highest filled and the lowest empty state are means over any states that are degenerate with them. Those within 0.3 eV can differ, since a flatter band nearby can outweigh that state.", "The empty d shell of Cs isn't projected on, so the other atoms' shares take in part of that weight.", "The d shell of Ac is wide enough to take in part of the neighbours' states, so its weight in the filled states can be too high.", "The f shell of Ac is empty in the free atom, so its count is mixed in from other states, and its weight in the filled states depends much on the projection.", "These states are calculated without spin–orbit coupling, which would split Br 4p and Cs 5p.", "The remaining notes are on the crystal's structure and ground state.", "The gap of a halide in r²SCAN+rVV10 is typically 25 to 35% too narrow, by our tests.", "With spin–orbit coupling a gap in r²SCAN+rVV10 is usually too narrow, so it needn't be nearer the real one than the gap without."], "caution": "Some of these results are doubtful; see the notes after them.", "values": {"filled_shells": {"Cs 5p": {"electrons_per_atom": 6.0, "centre_eV": -6.15, "lower_mark_eV": -6.2, "upper_mark_eV": -6.1}, "K 3p": {"electrons_per_atom": 6.0, "centre_eV": -11.3, "lower_mark_eV": -11.6, "upper_mark_eV": -11.3}, "Ac 6d": {"electrons_per_atom": 1.7, "centre_eV": null, "lower_mark_eV": null, "upper_mark_eV": -0.7}, "Ac 5f": {"electrons_per_atom": 0.4, "centre_eV": -0.39, "lower_mark_eV": -1.4, "upper_mark_eV": -0.2}, "Br 4p": {"electrons_per_atom": 5.6, "centre_eV": -0.58, "lower_mark_eV": -1.3, "upper_mark_eV": -0.1}}, "shares_within_0.3_eV_of_the_valence_band_top_percent": {"Br 4p": 97, "Ac 5f": 1, "the rest": 2}, "shares_within_0.3_eV_of_the_conduction_band_bottom_percent": {"Ac 6d": 12, "Br 4p": 3, "the rest": 85}, "shares_of_the_highest_filled_state_percent": {"Br 4p": 98, "the rest": 2}, "shares_of_the_lowest_empty_state_percent": {"Ac 6d": 2, "the rest": 98}}, "structure": {"cell": {"a": 8.011, "b": 8.806, "c": 14.229, "beta": 123.12}, "sites": [["Cs", "4e", 0.2189, 0.0811, 0.751], ["K", "2a", 0, 0, 0], ["Ac", "2d", 0.5, 0, 0.5], ["Br", "4e", 0.1419, 0.1818, 0.454], ["Br", "4e", 0.2744, 0.7041, 0.4509], ["Br", "4e", 0.3521, 0.0254, 0.2551]], "relaxed_in": "r²SCAN+rVV10", "starting_structure": "a calculated one from the Alexandria database"}, "ground_state": {"method": "r²SCAN+rVV10", "program": "our DFT code", "energy_above_hull_meV_per_atom": 45, "magnetic_order": "none"}, "notes_on_the_results": {"notes": ["Part of Ac 6d lies far down, among the s bands, which pull its lower mark down to −12.8 eV, and can pull its centre too, which comes out at −2.84 eV, so neither is given as a value.", "The highest energy at which Cs 5p holds most of the states is −6.09 eV, and the next band begins 4.35 eV above that. The highest energy at which K 3p holds most of the states is −11.24 eV, and the next band begins 5.00 eV above that.", "The rest of the states lies in shells that aren't named, such as most elements' outer s, or in no orbital, as between the atoms. At the conduction-band bottom it is so large that the named shells are a poor description. Most metals' empty p shells aren't projected on, so their neighbours' counts and shares take in part of that weight."]}, "run_times": {"this_property": ["Our DFT code, r²SCAN+rVV10 single point with density of states (20 atoms, 3×3×3 k-mesh, 245-point k-mesh for the density of states): 1.8 min on 16 vCPUs (Intel Xeon)."]}}